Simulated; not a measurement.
{"formula": "La3Mg2Sn4", "space_group": "C2/m", "property": "Mössbauer parameters", "of": {"nucleus": "119Sn"}, "method": {"name": "r²SCAN", "program": "dft", "known_error": "In our tests its isomer shifts missed 27 measured ones by 0.12 mm/s on average, and its splittings were typically a quarter off, and too large for tin(II)."}, "notes": ["The parameters are for atoms at rest. Velocities are for the γ ray of 23.87 keV. The splitting has the sign of eQVzz, for the excited level's tabulated quadrupole moment Q of −132 mb (Stone, IAEA, INDC(NDS)-0833, 2021). A site's number counts its element's sites in the structure's order.", "The isomer shift is against CaSnO₃ or SnO₂, from the density at the nucleus by a straight line that is fitted to the measured shifts of 27 sites. How well it ranks similar crystals hasn't been tested.", "Spin–orbit coupling is left out, which can move the gradients at and beside Sn. In our tests it moved some heavy elements' by next to nothing, and Bi's in Bi₂Se₃ by over half."], "structure": {"cell": {"a": 12.635, "b": 4.675, "c": 9.507, "beta": 112.15}, "sites": [["La", "2a", 0, 0, 0], ["La", "4i", 0.3794, 0, 0.3117], ["Mg", "4i", 0.3086, 0, 0.6435], ["Sn", "4i", 0.0823, 0, 0.3896], ["Sn", "4i", 0.2893, 0, 0.9369]], "relaxed_in": "r²SCAN", "starting_structure": "a calculated one from the Alexandria database"}, "values": {"sites": {"Sn1": {"isomer_shift_mm_per_s": 1.89, "quadrupole_splitting_mm_per_s": -0.93, "Vzz_1e21_V_per_m2": 11.0, "asymmetry": 0.34, "Vzz_axis": "at 58° to its shortest bond (to Mg)"}, "Sn2": {"isomer_shift_mm_per_s": 1.95, "quadrupole_splitting_mm_per_s": 1.75, "Vzz_1e21_V_per_m2": -21.1, "asymmetry": 0.15, "Vzz_axis": "at 56° to its shortest bond (to Mg)"}}, "mean_isomer_shift_mm_per_s": 1.92}, "ground_state": {"method": "r²SCAN", "program": "dft", "energy_above_hull_meV_per_atom": 27, "magnetic_order": "none"}, "notes_on_the_results": {"notes": ["By Löwdin's projections, Sn1's valence shell holds 1.50 s and 3.58 p electrons, of which the p orbital along the axis of Vzz holds 1.09 electrons, and the two across it 1.24 each on average; Sn2's valence shell holds 1.42 s and 3.04 p electrons, of which the p orbital along the axis of Vzz holds 1.20 electrons, and the two across it 0.92 each on average. These counts move charge from anions to cations, so they compare only between sites with like neighbours, and to about 0.03 electron. In our tests such counts followed large changes of a gradient, but not always those of about 10%. In a few test crystals an s electron was worth about +3.6 mm/s of shift, and a p electron −0.4."]}, "run_times": {"this_property": ["r²SCAN single point with electric field gradients, 2 runs (9 atoms): 24 s (810 k-points) and 36 s (1,617 k-points) on 16 vCPUs (AMD EPYC).", "r²SCAN single point (9 atoms, 432 k-points): 19 s on 16 vCPUs (AMD EPYC).", "Together these used 21 vCPU-minutes."]}}